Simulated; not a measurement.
{"formula": "RaSnTeO6", "space_group": "P312", "property": "Mössbauer parameters", "of": {"nucleus": "119Sn"}, "method": {"name": "r²SCAN", "program": "dft", "known_error": "In our tests its isomer shifts missed 27 measured ones by 0.12 mm/s on average, and its splittings were typically a quarter off, and too large for tin(II)."}, "notes": ["The parameters are for atoms at rest. Velocities are for the γ ray of 23.87 keV. The splitting has the sign of eQVzz, for the excited level's tabulated quadrupole moment Q of −132 mb (Stone, IAEA, INDC(NDS)-0833, 2021).", "The isomer shift is against CaSnO₃ or SnO₂, from the density at the nucleus by a straight line that is fitted to the measured shifts of 27 sites. How well it ranks similar crystals hasn't been tested.", "Spin–orbit coupling is left out, which can move the gradients at and beside Sn and Te. In our tests it moved some heavy elements' by next to nothing, and Bi's in Bi₂Se₃ by over half.", "The remaining notes are on the crystal's structure and ground state.", "Nearly all the compounds of Ra from which the hull is built are copies of like elements' compounds, so a missing competing phase is likelier than usual.", "The gap in r²SCAN is typically 20 to 30% too narrow, by our tests."], "values": {"sites": {"Sn": {"isomer_shift_mm_per_s": 0.16, "quadrupole_splitting_mm_per_s": -0.4, "Vzz_1e21_V_per_m2": 4.87, "asymmetry": 0, "Vzz_axis": "along c"}}}, "structure": {"cell": {"a": 5.367, "c": 5.964}, "sites": [["Ra", "1a", 0, 0, 0], ["Sn", "1d", "1/3", "2/3", 0.5], ["Te", "1f", "2/3", "1/3", 0.5], ["O", "6l", 0.3955, 0.0183, 0.6876]], "relaxed_in": "r²SCAN", "starting_structure": "a guess, made by putting other elements into another crystal's structure, with its cell estimated from like compounds, by learned potentials and a fit to DFT's volumes"}, "ground_state": {"method": "r²SCAN", "program": "dft", "energy_above_hull_meV_per_atom": 0, "magnetic_order": "none"}, "notes_on_the_results": {"notes": ["By Löwdin's projections, Sn's valence shell holds 0.82 s and 1.45 p electrons, of which the p orbital along the axis of Vzz holds 0.47 electrons, and the two across it 0.49 each on average. These counts move charge from anions to cations, so they compare only between sites with like neighbours, and to about 0.03 electron. In our tests an imbalance of under 0.2 electron followed the gradient poorly. In a few test crystals an s electron was worth about +3.6 mm/s of shift, and a p electron −0.4."]}, "run_times": {"this_property": ["r²SCAN single point with electric field gradients (9 atoms, 7×7×7 k-mesh): 20 s on 4 vCPUs (Intel Xeon).", "r²SCAN single point (9 atoms, 7×7×7 k-mesh): 48 s on 4 vCPUs (Intel Xeon).", "Together these used 4.5 vCPU-minutes."]}}